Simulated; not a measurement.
{"formula": "CrFeAl12", "space_group": "Amm2", "property": "magnetic ordering temperature, exchange couplings and magnons", "method": {"name": "r²SCAN linear response, with a classical Monte Carlo", "program": "The DFT code and UppASD 6.0.2"}, "notes": ["The spins are turned slightly, with all the electrons free to relax, and the energy is mapped on E = −Σ J e·e over pairs of unit vectors, so a positive J favours parallel spins.", "The Curie–Weiss temperature is much rougher than an ordering temperature, and can have the wrong sign where couplings compete.", "A coupling's neighbours are the number of such pairs that an atom of its first site has, on average.", "The remaining notes are on the crystal's structure and ground state.", "r²SCAN puts the magnetic metals Cr, Fe and Co too low in energy beside many of their compounds, so one that has been made can seem unstable, most of all where that element is among its competing phases.", "r²SCAN can give a metal moments that are too large, or that the real one lacks, and can choose the wrong order."], "caution": "Some of these results are doubtful; see the notes after them.", "values": {"curie_temperature_K": 168, "mean_field_temperature_K": 204, "curie_weiss_temperature_K": -182, "model_keeps_the_order": true, "magnon_bandwidth_meV": 199, "mean_spins_with_what_they_induce_μB": {"Cr": 0.8, "Fe": 0.69}, "chief_couplings": [{"pair": "Cr–Fe", "distance_Å": 4.42, "neighbours": 2, "spins": "opposed", "J_meV": -3.17}, {"pair": "Cr–Fe", "distance_Å": 6.38, "neighbours": 4, "spins": "opposed", "J_meV": -1.78}, {"pair": "Cr–Fe", "distance_Å": 6.87, "neighbours": 4, "spins": "opposed", "J_meV": -5.02}, {"pair": "Cr–Fe", "distance_Å": 8.71, "neighbours": 4, "spins": "opposed", "J_meV": -2.43}, {"pair": "Cr–Cr", "distance_Å": 4.94, "neighbours": 4, "spins": "parallel", "J_meV": 4.26}, {"pair": "Cr–Cr", "distance_Å": 6.43, "neighbours": 2, "spins": "parallel", "J_meV": 2.34}, {"pair": "Fe–Fe", "distance_Å": 6.43, "neighbours": 2, "spins": "parallel", "J_meV": -2.57}]}, "structure": {"cell": {"a": 8.787, "b": 7.498, "c": 6.427}, "sites": [["Cr", "2a", 0, 0, 0], ["Fe", "2b", 0.5, 0, 0.0794], ["Al", "4c", 0.1509, 0, 0.6781], ["Al", "4c", 0.35, 0, 0.3921], ["Al", "4d", 0, 0.1849, 0.3261], ["Al", "4e", 0.5, 0.1827, 0.7495], ["Al", "8f", 0.2534, 0.1743, 0.0349]], "relaxed_in": "r²SCAN", "starting_structure": "a guess, made by putting other elements into another crystal's structure, and relaxing or resizing it with learned potentials"}, "ground_state": {"method": "r²SCAN", "program": "dft", "energy_above_hull_meV_per_atom": 33, "magnetic_order": "ferrimagnetic"}, "notes_on_the_results": {"notes": ["In this calculation it is a metal. The spins of Fe are given the atoms' own moments, by Hirshfeld's partitioning, since the DFT code's figure for the moment that turns with each is much smaller, or of the other sign. The magnons depend on that choice, and are rough.", "All of one atom's couplings add up to: Cr +61.0, Fe +42.5 meV. In such a sum each counts as positive where it favours this order. The model fades them out between 12 and 24 Å, and each sum is of the faded ones, though the chief couplings are given whole. In the model, parallel spins lie 50 meV per spin above this order, with the structure held.", "In the model this order is stable against every small turn, so no spiral, canting or other order lies lower.", "Moments this small change their size as they turn, which the model leaves out, so the temperatures may be wrong by a factor of two or more. Couplings that oppose this order cancel 30% of those that favour it. The Monte Carlo's figure is sensitive to errors in that share. In a ferrimagnet the Curie–Weiss temperature describes only the susceptibility far above the transition, and says little about the transition itself.", "The magnons are from linear spin-wave theory without anisotropy, and the long waves' energy doesn't go as the square of their wavevector, so no stiffness is given for them. The higher magnons would be broadened by the electrons' spin flips. The model holds these small moments at a fixed size, so its magnons may be far off.", "The response is on a k-mesh of 500 points, with a smearing of 0.1 eV.", "A metal's distant couplings converge slowly. In our test on 142 metals of up to 16 atoms, by the force theorem, a k-mesh 1.5 times as fine, with the couplings faded out by 36 Å, changed the mean-field temperature by a median 1%. It changed those stiffnesses and magnon speeds that we would give as values by a median 3%, and one in ten by over 14%, and it reversed the order's stability against small turns in 9 of the metals."]}, "run_times": {"this_property": ["r²SCAN single point (14 atoms, 72 k-points, spin-polarised, light settings): 18 s on 4 vCPUs (AMD EPYC).", "r²SCAN single point with exchange couplings (14 atoms, 500 k-points, spin-polarised): 19 min on 8 vCPUs (Intel Xeon).", "UppASD, classical Heisenberg Monte Carlo temperature scan with the model's ground state and spin waves (2 spins and 546 couplings per cell, supercells of some thousands of spins): 3.4 min on 2 vCPUs (AMD EPYC).", "Together these used 2.6 vCPU-hours."]}}